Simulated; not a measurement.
{"material": "amorphous Mg₀.₆Lu₀.₄O₁.₀₃N₀.₁₁ on Ge", "family": "amorphous insulators on silicon, germanium and other cubic channels", "design": {"channel": "Ge", "host": "Mg", "guest": "Lu", "share": 0.4, "nitrogen": 0.1}, "what": "one periodic stack of amorphous Mg₀.₆Lu₀.₄O₁.₀₃N₀.₁₁ and Ge(001), with two interfaces", "formula": "Lu27Mg40Ge88N9O83", "method": "A stack is periodic, with two abrupt interfaces on Ge(001), and has no native oxide, interlayer, hydrogen or fixed charge. The insulator has just enough extra anions to take the electrons of the faces' cut bonds. The insulator was melted and quenched between the faces by the learned potential PET-MAD, with every mass set to 25 u, under restraints that keep the channel whole, its back bonds free of anions, the anions apart and the film unpolarised. Then r²SCAN relaxed it for up to about eight steps at one k-point, with the channel's inner planes held, and lined up the two sides by the potentials at their atoms. The insulator's edges are medians over 6 cells of the glass alone, which PET-MAD quenched and r²SCAN relaxed. They are from PBE0 with 1/ε∞ of exact exchange, in one snapshot of PET-MAD's zero-point and 300 K vibrations. The channel's edges are HSE06's at r²SCAN's lattice, with the valence edge raised as spin–orbit coupling raises r²SCAN's. The code is our DFT code, but for the channel's lattice and spin–orbit shift and the glass's ε∞, which are VASP's.", "check_against_measurements": {"summary": "This method failed its check, against internal photoemission from one group on 12 channels and photoemission from seven groups on silicon. Between channels, a change in the insulator's conduction edge over the channel's valence edge was 0.68 eV off (root mean square), where 0.5 was allowed and predicting no change gives 0.70. A change of insulator was 0.69 eV off for electrons, against 0.64, and 0.87 for holes, against 0.92. Without silica, both were about twice as far off as predicting no change. Against internal photoemission, the conduction edges of insulators other than silica lay 0.5 eV too low on silicon, on average, and 0.5 eV too high on germanium. Barriers for holes were 0.7 eV too high on average, and Al₂O₃'s and HfO₂'s on silicon 0.9 to 2.3 eV too high. Nine of the alloy channels weren't compared, SiGe among them. The channel's gap, which the barrier for electrons subtracts, is unchecked, as are the density, the permittivity and the bonds.", "properties": {}}, "caveats": ["The potential feels no long-range field, and it sets where the ions near the interface end up, and so the interface's dipole. Melting eight pairs again in r²SCAN moved their mean barriers by up to 0.7 eV, and the standard errors leave that out.", "A stack has a gap if r²SCAN gives it over 0.3 eV at its one k-point. The others are averaged in, and the mean is unsound if they are the majority.", "By our own rule, a cell is partly crystallised if its cations' strongest Bragg peak is over half a perfect crystal's. Glassy ones have 0.15 to 0.4 of it, and some lie between.", "The hybrid's gaps of these glasses can miss those of real films by about 2 eV either way. Silica's is 9.9 eV against a measured 8.9 (Afanas'ev and Stesmans, 2000)."], "this_stack": {"electron_barrier_ev": 2.619, "hole_barrier_ev": 1.316, "r2scan_gap_at_one_k_point_ev": 0.038}, "mean_of_all_stacks": {"electron_barrier_ev": 2.326, "hole_barrier_ev": 1.612, "percent_with_a_gap": 50.0}, "partly_crystallised": false, "strongest_bragg_peak_of_the_cations": 0.239, "mean_atom_of_the_channel_faces": {"bonds_to_insulator_anions": 1.938, "bonds_to_insulator_cations": 0.125, "bonds_along_the_face": 0.0, "share_with_under_four_bonds": 0.125}, "largest_force_left_ev_angstrom": 0.119, "quench_ps": 13.8, "structure_from_learned_potential": {"lattice_angstrom": [[11.361, 0.0, 0.0], [0.0, 11.361, 0.0], [0.0, 0.0, 32.3]], "sites_fractional": [["Ge", 0.9882, 0.0094, 0.4379], ["Ge", 0.2887, 0.2552, 0.4406], ["Ge", 0.0272, 0.5072, 0.4532], ["Ge", 0.2334, 0.7341, 0.4416], ["Ge", 0.5435, 0.0298, 0.4376], ["Ge", 0.7396, 0.2566, 0.4279], ["Ge", 0.481, 0.5077, 0.4401], ["Ge", 0.8201, 0.7688, 0.4433], ["Ge", 0.1308, 0.3746, 0.4018], ["Ge", 0.3896, 0.1209, 0.3938], ["Ge", 0.1244, 0.8795, 0.3987], ["Ge", 0.3689, 0.6324, 0.3936], ["Ge", 0.6121, 0.3917, 0.3907], ["Ge", 0.8742, 0.1281, 0.3897], ["Ge", 0.6462, 0.8655, 0.4019], ["Ge", 0.91, 0.6196, 0.3959], ["Ge", 0.0083, 0.2553, 0.3526], ["Ge", 0.2526, 0.999, 0.3536], ["Ge", 0.0089, 0.7569, 0.3508], ["Ge", 0.2486, 0.4977, 0.3527], ["Ge", 0.5029, 0.2522, 0.3493], ["Ge", 0.7481, 0.9957, 0.3515], ["Ge", 0.5068, 0.7548, 0.3544], ["Ge", 0.7583, 0.5078, 0.3527], ["Ge", 0.125, 0.125, 0.3078], ["Ge", 0.375, 0.375, 0.3078], ["Ge", 0.125, 0.625, 0.3078], ["Ge", 0.375, 0.875, 0.3078], ["Ge", 0.625, 0.125, 0.3078], ["Ge", 0.875, 0.375, 0.3078], ["Ge", 0.625, 0.625, 0.3078], ["Ge", 0.875, 0.875, 0.3078], ["Ge", 0.0, 0.0, 0.2638], ["Ge", 0.25, 0.25, 0.2638], ["Ge", 0.0, 0.5, 0.2638], ["Ge", 0.25, 0.75, 0.2638], ["Ge", 0.5, 0.0, 0.2638], ["Ge", 0.75, 0.25, 0.2638], ["Ge", 0.5, 0.5, 0.2638], ["Ge", 0.75, 0.75, 0.2638], ["Ge", 0.125, 0.375, 0.2198], ["Ge", 0.375, 0.125, 0.2198], ["Ge", 0.125, 0.875, 0.2198], ["Ge", 0.375, 0.625, 0.2198], ["Ge", 0.625, 0.375, 0.2198], ["Ge", 0.875, 0.125, 0.2198], ["Ge", 0.625, 0.875, 0.2198], ["Ge", 0.875, 0.625, 0.2198], ["Ge", 0.0, 0.25, 0.1759], ["Ge", 0.25, 0.0, 0.1759], ["Ge", 0.0, 0.75, 0.1759], ["Ge", 0.25, 0.5, 0.1759], ["Ge", 0.5, 0.25, 0.1759], ["Ge", 0.75, 0.0, 0.1759], ["Ge", 0.5, 0.75, 0.1759], ["Ge", 0.75, 0.5, 0.1759], ["Ge", 0.125, 0.125, 0.1319], ["Ge", 0.375, 0.375, 0.1319], ["Ge", 0.125, 0.625, 0.1319], ["Ge", 0.375, 0.875, 0.1319], ["Ge", 0.625, 0.125, 0.1319], ["Ge", 0.875, 0.375, 0.1319], ["Ge", 0.625, 0.625, 0.1319], ["Ge", 0.875, 0.875, 0.1319], ["Ge", 0.9933, 0.9952, 0.0839], ["Ge", 0.245, 0.2522, 0.0901], ["Ge", 0.9901, 0.5085, 0.0866], ["Ge", 0.2478, 0.7541, 0.0868], ["Ge", 0.5, 0.0009, 0.0869], ["Ge", 0.7459, 0.2534, 0.0851], ["Ge", 0.5003, 0.5014, 0.0862], ["Ge", 0.756, 0.7535, 0.0851], ["Ge", 0.1186, 0.3787, 0.0485], ["Ge", 0.3671, 0.128, 0.0458], ["Ge", 0.1179, 0.8622, 0.0376], ["Ge", 0.3721, 0.6288, 0.0443], ["Ge", 0.6382, 0.3941, 0.0372], ["Ge", 0.857, 0.1177, 0.0393], ["Ge", 0.6286, 0.8808, 0.0423], ["Ge", 0.8862, 0.6409, 0.0356], ["Ge", 0.007, 0.2398, 0.0054], ["Ge", 0.2173, 0.0269, 0.0009], ["Ge", 0.0548, 0.7041, 0.9835], ["Ge", 0.2427, 0.4966, 0.0033], ["Ge", 0.4553, 0.299, 0.0118], ["Ge", 0.6971, 0.0294, 0.9891], ["Ge", 0.5137, 0.7433, 0.0023], ["Ge", 0.7379, 0.5587, 0.9858], ["O", 0.637, 0.6883, 0.6945], ["O", 0.3024, 0.6556, 0.7664], ["O", 0.4072, 0.361, 0.4505], ["O", 0.2296, 0.7014, 0.5664], ["Lu", 0.331, 0.989, 0.7158], ["Lu", 0.7235, 0.7163, 0.8101], ["Mg", 0.4762, 0.5133, 0.9508], ["N", 0.6085, 0.3855, 0.7212], ["Lu", 0.2319, 0.7574, 0.8194], ["Mg", 0.9857, 0.516, 0.7338], ["Mg", 0.5268, 0.8726, 0.5686], ["Mg", 0.8748, 0.0882, 0.7625], ["O", 0.8718, 0.9154, 0.7689], ["O", 0.7995, 0.5714, 0.8474], ["O", 0.2292, 0.1395, 0.747], ["Mg", 0.8526, 0.0552, 0.6709], ["O", 0.4046, 0.1913, 0.912], ["O", 0.1083, 0.3465, 0.808], ["Mg", 0.2649, 0.2389, 0.9431], ["O", 0.6892, 0.1805, 0.6561], ["O", 0.0114, 0.7825, 0.9375], ["O", 0.0329, 0.5479, 0.6114], ["Mg", 0.1616, 0.149, 0.5326], ["Lu", 0.8543, 0.1544, 0.9149], ["Mg", 0.1642, 0.0007, 0.7865], ["Mg", 0.3535, 0.3114, 0.8625], ["O", 0.7754, 0.6669, 0.6179], ["Lu", 0.1924, 0.2411, 0.6729], ["O", 0.1217, 0.9841, 0.5438], ["O", 0.3939, 0.2629, 0.6665], ["Lu", 0.3886, 0.3423, 0.6034], ["O", 0.3693, 0.3804, 0.7494], ["O", 0.5742, 0.1202, 0.9717], ["O", 0.0296, 0.2641, 0.545], ["N", 0.1295, 0.5646, 0.9691], ["Mg", 0.8461, 0.8449, 0.6286], ["O", 0.0176, 0.1108, 0.7957], ["Mg", 0.6123, 0.6317, 0.6367], ["O", 0.3699, 0.9445, 0.5669], ["O", 0.6318, 0.8533, 0.764], ["Mg", 0.5096, 0.435, 0.7853], ["O", 0.6579, 0.1389, 0.454], ["Mg", 0.0979, 0.9142, 0.6743], ["O", 0.6966, 0.2177, 0.8898], ["Mg", 0.8674, 0.5187, 0.6273], ["O", 0.5963, 0.0391, 0.566], ["O", 0.5126, 0.0101, 0.4898], ["O", 0.4834, 0.0928, 0.7376], ["O", 0.8239, 0.6742, 0.4862], ["O", 0.9209, 0.3251, 0.8739], ["Mg", 0.385, 0.7877, 0.9168], ["O", 0.9437, 0.2807, 0.9568], ["Lu", 0.9425, 0.9662, 0.5483], ["O", 0.8228, 0.8256, 0.8578], ["O", 0.1765, 0.3128, 0.8988], ["Lu", 0.736, 0.4062, 0.876], ["O", 0.1361, 0.1612, 0.984], ["O", 0.2069, 0.0487, 0.6638], ["Mg", 0.3192, 0.0321, 0.6184], ["Lu", 0.5017, 0.568, 0.8647], ["O", 0.5028, 0.2984, 0.5485], ["O", 0.6922, 0.5283, 0.5356], ["N", 0.5389, 0.4596, 0.6269], ["O", 0.4332, 0.1993, 0.8226], ["O", 0.2932, 0.7809, 0.488], ["O", 0.4057, 0.6225, 0.9137], ["Mg", 0.3813, 0.2124, 0.7645], ["Lu", 0.7156, 0.543, 0.7288], ["O", 0.0229, 0.2714, 0.6324], ["O", 0.7223, 0.1489, 0.7803], ["Lu", 0.0416, 0.4273, 0.9221], ["O", 0.9278, 0.8798, 0.6825], ["N", 0.3546, 0.3863, 0.9779], ["O", 0.2556, 0.0074, 0.9475], ["N", 0.3493, 0.8985, 0.7928], ["Lu", 0.1117, 0.3972, 0.5845], ["Lu", 0.8901, 0.6781, 0.8963], ["O", 0.2296, 0.3934, 0.6338], ["N", 0.6027, 0.6352, 0.9728], ["O", 0.9238, 0.1613, 0.7116], ["Mg", 0.0784, 0.713, 0.5989], ["O", 0.6275, 0.7745, 0.535], ["Mg", 0.7654, 0.5021, 0.4813], ["Lu", 0.2392, 0.478, 0.7822], ["Mg", 0.679, 0.0709, 0.5139], ["Mg", 0.3862, 0.3759, 0.5118], ["Mg", 0.6032, 0.0204, 0.7746], ["O", 0.1595, 0.8793, 0.7309], ["O", 0.068, 0.5999, 0.7891], ["Mg", 0.9444, 0.3158, 0.6866], ["O", 0.8151, 0.3361, 0.4676], ["O", 0.7551, 0.9968, 0.9385], ["Lu", 0.4331, 0.1126, 0.5405], ["O", 0.5881, 0.6011, 0.7811], ["O", 0.586, 0.7408, 0.8549], ["O", 0.4243, 0.5476, 0.4938], ["Mg", 0.5305, 0.1565, 0.6835], ["Lu", 0.8881, 0.215, 0.5906], ["Mg", 0.5595, 0.249, 0.9256], ["O", 0.5072, 0.7629, 0.6167], ["O", 0.2068, 0.065, 0.8541], ["Mg", 0.6351, 0.4084, 0.5739], ["Mg", 0.2426, 0.8625, 0.5394], ["O", 0.8368, 0.4557, 0.6819], ["O", 0.2953, 0.1766, 0.581], ["O", 0.043, 0.1159, 0.472], ["Lu", 0.3316, 0.7022, 0.6241], ["O", 0.4595, 0.0147, 0.6548], ["O", 0.6445, 0.3646, 0.8201], ["Mg", 0.9321, 0.2322, 0.4962], ["N", 0.8655, 0.0276, 0.6073], ["Lu", 0.7815, 0.6911, 0.5525], ["O", 0.5691, 0.425, 0.9084], ["Lu", 0.4412, 0.4363, 0.6908], ["Mg", 0.7269, 0.3145, 0.7664], ["Mg", 0.5693, 0.6319, 0.5091], ["Mg", 0.9302, 0.9422, 0.8281], ["O", 0.8595, 0.4313, 0.7675], ["O", 0.1542, 0.6083, 0.4653], ["O", 0.8354, 0.1218, 0.5272], ["O", 0.252, 0.8169, 0.8806], ["Mg", 0.6745, 0.0473, 0.6191], ["O", 0.0775, 0.8591, 0.8148], ["Mg", 0.0833, 0.2407, 0.7577], ["Lu", 0.3951, 0.0189, 0.8449], ["O", 0.3993, 0.8116, 0.7024], ["Lu", 0.7629, 0.8267, 0.7177], ["O", 0.3124, 0.5853, 0.6746], ["O", 0.7869, 0.3713, 0.6014], ["O", 0.076, 0.6432, 0.7065], ["Lu", 0.1336, 0.9412, 0.8989], ["N", 0.3726, 0.4708, 0.831], ["O", 0.0217, 0.5623, 0.8795], ["O", 0.9359, 0.7926, 0.574], ["Lu", 0.9645, 0.4763, 0.8224], ["O", 0.8393, 0.6795, 0.7518], ["O", 0.8969, 0.9004, 0.4667], ["N", 0.0986, 0.3749, 0.7135], ["O", 0.9716, 0.0506, 0.8805], ["Lu", 0.6461, 0.9026, 0.8818], ["O", 0.4697, 0.9325, 0.8985], ["O", 0.4337, 0.8464, 0.9724], ["O", 0.292, 0.2084, 0.494], ["Lu", 0.4655, 0.7569, 0.7617], ["Mg", 0.5344, 0.8599, 0.6669], ["O", 0.8168, 0.5344, 0.9372], ["O", 0.6222, 0.5669, 0.4541], ["Mg", 0.6885, 0.3556, 0.6597], ["Mg", 0.6176, 0.192, 0.8322], ["O", 0.5951, 0.0178, 0.8357], ["Lu", 0.0114, 0.7724, 0.754], ["Mg", 0.1492, 0.5126, 0.6719], ["Mg", 0.24, 0.7175, 0.7106], ["O", 0.1803, 0.7933, 0.6419], ["Mg", 0.2691, 0.6023, 0.519], ["Lu", 0.076, 0.2044, 0.8512], ["O", 0.2692, 0.4409, 0.5495], ["Mg", 0.4352, 0.0253, 0.9462], ["O", 0.7011, 0.9205, 0.6622]]}, "structure_after_r2scan": {"lattice_angstrom": [[11.361, 0.0, 0.0], [0.0, 11.361, 0.0], [0.0, 0.0, 32.3]], "sites_fractional": [["Ge", 0.9821, 0.0047, 0.4394], ["Ge", 0.285, 0.2543, 0.442], ["Ge", 0.0218, 0.5046, 0.4549], ["Ge", 0.227, 0.7308, 0.4441], ["Ge", 0.5374, 0.0293, 0.438], ["Ge", 0.7348, 0.2538, 0.4298], ["Ge", 0.467, 0.5087, 0.4442], ["Ge", 0.8152, 0.7651, 0.4451], ["Ge", 0.1275, 0.3731, 0.403], ["Ge", 0.3852, 0.1214, 0.3942], ["Ge", 0.1212, 0.8775, 0.3993], ["Ge", 0.3645, 0.6313, 0.3944], ["Ge", 0.6122, 0.3885, 0.3909], ["Ge", 0.8714, 0.1272, 0.3906], ["Ge", 0.6424, 0.8657, 0.4032], ["Ge", 0.905, 0.6182, 0.397], ["Ge", 0.0071, 0.2541, 0.353], ["Ge", 0.2505, 0.9974, 0.3534], ["Ge", 0.0051, 0.7536, 0.3513], ["Ge", 0.2454, 0.4943, 0.3533], ["Ge", 0.5005, 0.2513, 0.3497], ["Ge", 0.7461, 0.9944, 0.3519], ["Ge", 0.5051, 0.7534, 0.3548], ["Ge", 0.7563, 0.5073, 0.353], ["Ge", 0.125, 0.125, 0.3078], ["Ge", 0.375, 0.375, 0.3078], ["Ge", 0.125, 0.625, 0.3078], ["Ge", 0.375, 0.875, 0.3078], ["Ge", 0.625, 0.125, 0.3078], ["Ge", 0.875, 0.375, 0.3078], ["Ge", 0.625, 0.625, 0.3078], ["Ge", 0.875, 0.875, 0.3078], ["Ge", 0.0, 0.0, 0.2638], ["Ge", 0.25, 0.25, 0.2638], ["Ge", 0.0, 0.5, 0.2638], ["Ge", 0.25, 0.75, 0.2638], ["Ge", 0.5, 0.0, 0.2638], ["Ge", 0.75, 0.25, 0.2638], ["Ge", 0.5, 0.5, 0.2638], ["Ge", 0.75, 0.75, 0.2638], ["Ge", 0.125, 0.375, 0.2198], ["Ge", 0.375, 0.125, 0.2198], ["Ge", 0.125, 0.875, 0.2198], ["Ge", 0.375, 0.625, 0.2198], ["Ge", 0.625, 0.375, 0.2198], ["Ge", 0.875, 0.125, 0.2198], ["Ge", 0.625, 0.875, 0.2198], ["Ge", 0.875, 0.625, 0.2198], ["Ge", 0.0, 0.25, 0.1759], ["Ge", 0.25, 0.0, 0.1759], ["Ge", 0.0, 0.75, 0.1759], ["Ge", 0.25, 0.5, 0.1759], ["Ge", 0.5, 0.25, 0.1759], ["Ge", 0.75, 0.0, 0.1759], ["Ge", 0.5, 0.75, 0.1759], ["Ge", 0.75, 0.5, 0.1759], ["Ge", 0.125, 0.125, 0.1319], ["Ge", 0.375, 0.375, 0.1319], ["Ge", 0.125, 0.625, 0.1319], ["Ge", 0.375, 0.875, 0.1319], ["Ge", 0.625, 0.125, 0.1319], ["Ge", 0.875, 0.375, 0.1319], ["Ge", 0.625, 0.625, 0.1319], ["Ge", 0.875, 0.875, 0.1319], ["Ge", 0.9917, 0.9941, 0.0848], ["Ge", 0.2458, 0.2498, 0.0903], ["Ge", 0.9898, 0.5079, 0.088], ["Ge", 0.2463, 0.7558, 0.0882], ["Ge", 0.499, 0.0017, 0.0878], ["Ge", 0.7458, 0.2532, 0.0861], ["Ge", 0.4996, 0.5017, 0.0869], ["Ge", 0.7556, 0.754, 0.0859], ["Ge", 0.1185, 0.3779, 0.0504], ["Ge", 0.3651, 0.1227, 0.045], ["Ge", 0.1146, 0.8608, 0.039], ["Ge", 0.3699, 0.6294, 0.0465], ["Ge", 0.6356, 0.3911, 0.0384], ["Ge", 0.8556, 0.1162, 0.041], ["Ge", 0.6249, 0.8792, 0.0439], ["Ge", 0.8826, 0.6366, 0.0376], ["Ge", 0.0058, 0.238, 0.0091], ["Ge", 0.212, 0.0218, 0.0009], ["Ge", 0.0476, 0.7016, 0.9863], ["Ge", 0.2395, 0.499, 0.0066], ["Ge", 0.4496, 0.3002, 0.0144], ["Ge", 0.694, 0.0295, 0.9919], ["Ge", 0.5087, 0.7426, 0.0044], ["Ge", 0.7302, 0.5556, 0.9895], ["O", 0.6133, 0.682, 0.7009], ["O", 0.3022, 0.6485, 0.767], ["O", 0.4046, 0.3602, 0.4526], ["O", 0.2194, 0.7006, 0.5709], ["Lu", 0.3135, 0.979, 0.7249], ["Lu", 0.7127, 0.7223, 0.8141], ["Mg", 0.4728, 0.5124, 0.9512], ["N", 0.5959, 0.3816, 0.7261], ["Lu", 0.2288, 0.7619, 0.8168], ["Mg", 0.9608, 0.495, 0.7294], ["Mg", 0.5165, 0.8698, 0.5705], ["Mg", 0.8643, 0.0782, 0.7643], ["O", 0.8635, 0.9048, 0.7743], ["O", 0.7889, 0.5706, 0.8506], ["O", 0.2147, 0.1329, 0.7538], ["Mg", 0.8285, 0.0541, 0.6726], ["O", 0.3982, 0.1946, 0.9191], ["O", 0.0944, 0.3518, 0.8101], ["Mg", 0.2572, 0.2452, 0.9472], ["O", 0.681, 0.1757, 0.6609], ["O", 0.0007, 0.7758, 0.9411], ["O", 0.0195, 0.5413, 0.615], ["Mg", 0.1536, 0.1461, 0.535], ["Lu", 0.8521, 0.1569, 0.9186], ["Mg", 0.146, 0.01, 0.7934], ["Mg", 0.3472, 0.2978, 0.8657], ["O", 0.762, 0.6617, 0.6216], ["Lu", 0.1809, 0.2337, 0.6731], ["O", 0.1114, 0.9819, 0.5467], ["O", 0.3819, 0.2596, 0.669], ["Lu", 0.3778, 0.3407, 0.6054], ["O", 0.3582, 0.3738, 0.7535], ["O", 0.572, 0.1215, 0.9759], ["O", 0.0205, 0.2605, 0.5458], ["N", 0.1237, 0.563, 0.9733], ["Mg", 0.8356, 0.8435, 0.6316], ["O", 0.0002, 0.1129, 0.7998], ["Mg", 0.5988, 0.628, 0.6405], ["O", 0.3596, 0.9423, 0.5688], ["O", 0.6226, 0.8475, 0.7671], ["Mg", 0.504, 0.4243, 0.7869], ["O", 0.6524, 0.1365, 0.4549], ["Mg", 0.0848, 0.9109, 0.6786], ["O", 0.6918, 0.2102, 0.8919], ["Mg", 0.8535, 0.513, 0.6303], ["O", 0.5885, 0.036, 0.5658], ["O", 0.502, 0.0115, 0.4899], ["O", 0.4692, 0.0873, 0.7385], ["O", 0.8132, 0.67, 0.488], ["O", 0.9141, 0.3225, 0.8789], ["Mg", 0.3948, 0.7867, 0.9157], ["O", 0.9405, 0.282, 0.9616], ["Lu", 0.9326, 0.9598, 0.5512], ["O", 0.8162, 0.8258, 0.8623], ["O", 0.168, 0.3126, 0.9024], ["Lu", 0.7311, 0.4008, 0.8763], ["O", 0.1355, 0.1609, 0.988], ["O", 0.2043, 0.0391, 0.6685], ["Mg", 0.3142, 0.0313, 0.621], ["Lu", 0.498, 0.5647, 0.8638], ["O", 0.4934, 0.2969, 0.5512], ["O", 0.6844, 0.5237, 0.5388], ["N", 0.5308, 0.4538, 0.6314], ["O", 0.4281, 0.1889, 0.8259], ["O", 0.2827, 0.7764, 0.4913], ["O", 0.4014, 0.6186, 0.9137], ["Mg", 0.369, 0.2055, 0.7683], ["Lu", 0.7011, 0.5384, 0.7341], ["O", 0.0146, 0.2608, 0.6323], ["O", 0.7122, 0.1415, 0.7816], ["Lu", 0.0334, 0.4282, 0.9256], ["O", 0.9164, 0.8703, 0.6868], ["N", 0.3516, 0.3896, 0.9818], ["O", 0.2465, 0.9994, 0.9483], ["N", 0.35, 0.8949, 0.7904], ["Lu", 0.0997, 0.3926, 0.5867], ["Lu", 0.8753, 0.6751, 0.9005], ["O", 0.2181, 0.3894, 0.6357], ["N", 0.5967, 0.6325, 0.976], ["O", 0.9108, 0.1521, 0.7134], ["Mg", 0.0666, 0.7064, 0.6031], ["O", 0.6188, 0.7715, 0.5375], ["Mg", 0.7558, 0.4964, 0.4841], ["Lu", 0.2323, 0.4771, 0.7857], ["Mg", 0.6717, 0.066, 0.5145], ["Mg", 0.3757, 0.3731, 0.5143], ["Mg", 0.5901, 0.0149, 0.7753], ["O", 0.1447, 0.8684, 0.7374], ["O", 0.0738, 0.6183, 0.7989], ["Mg", 0.9328, 0.3003, 0.685], ["O", 0.8075, 0.3312, 0.4704], ["O", 0.7534, 0.9968, 0.9422], ["Lu", 0.4248, 0.1096, 0.5423], ["O", 0.5762, 0.5972, 0.7881], ["O", 0.5833, 0.7421, 0.8631], ["O", 0.4133, 0.5475, 0.4972], ["Mg", 0.5169, 0.1533, 0.6852], ["Lu", 0.8763, 0.207, 0.5909], ["Mg", 0.5574, 0.246, 0.9271], ["O", 0.4977, 0.7592, 0.6187], ["O", 0.2044, 0.0728, 0.8544], ["Mg", 0.6259, 0.4043, 0.5774], ["Mg", 0.2314, 0.8599, 0.5426], ["O", 0.8283, 0.4493, 0.6862], ["O", 0.2855, 0.1742, 0.5834], ["O", 0.0389, 0.1101, 0.4732], ["Lu", 0.3206, 0.7038, 0.6295], ["O", 0.4726, 0.0211, 0.6471], ["O", 0.6369, 0.3567, 0.8222], ["Mg", 0.9261, 0.2245, 0.4971], ["N", 0.8551, 0.0223, 0.6098], ["Lu", 0.7715, 0.6869, 0.5557], ["O", 0.567, 0.4217, 0.9104], ["Lu", 0.4284, 0.4308, 0.6932], ["Mg", 0.7215, 0.3067, 0.7681], ["Mg", 0.5616, 0.6283, 0.5117], ["Mg", 0.9191, 0.9434, 0.8324], ["O", 0.8495, 0.429, 0.772], ["O", 0.1478, 0.6056, 0.4669], ["O", 0.8285, 0.1143, 0.5279], ["O", 0.2713, 0.8287, 0.8764], ["Mg", 0.6454, 0.0456, 0.6226], ["O", 0.0756, 0.8716, 0.8269], ["Mg", 0.069, 0.2396, 0.7598], ["Lu", 0.3911, 0.0031, 0.8456], ["O", 0.3834, 0.8125, 0.6993], ["Lu", 0.7529, 0.8208, 0.7204], ["O", 0.3009, 0.5799, 0.6782], ["O", 0.7761, 0.3638, 0.6058], ["O", 0.0627, 0.6275, 0.713], ["Lu", 0.1307, 0.9367, 0.8932], ["N", 0.365, 0.4576, 0.8343], ["O", 0.0086, 0.562, 0.8842], ["O", 0.9266, 0.7861, 0.5771], ["Lu", 0.96, 0.4883, 0.8239], ["O", 0.8254, 0.6723, 0.756], ["O", 0.8911, 0.8956, 0.4676], ["N", 0.0836, 0.3634, 0.7134], ["O", 0.9679, 0.054, 0.8847], ["Lu", 0.6468, 0.9091, 0.8855], ["O", 0.4726, 0.9395, 0.9027], ["O", 0.4273, 0.8412, 0.974], ["O", 0.2853, 0.209, 0.4955], ["Lu", 0.4651, 0.7428, 0.7558], ["Mg", 0.5227, 0.8644, 0.6664], ["O", 0.8112, 0.5295, 0.9424], ["O", 0.6114, 0.5567, 0.4571], ["Mg", 0.677, 0.3502, 0.663], ["Mg", 0.6115, 0.1839, 0.8337], ["O", 0.5899, 0.0102, 0.8367], ["Lu", 0.9986, 0.7594, 0.758], ["Mg", 0.1387, 0.5054, 0.6744], ["Mg", 0.2228, 0.7112, 0.7124], ["O", 0.1617, 0.7811, 0.6488], ["Mg", 0.2588, 0.6012, 0.5231], ["Lu", 0.0659, 0.2099, 0.8539], ["O", 0.259, 0.439, 0.5521], ["Mg", 0.4264, 0.0293, 0.9487], ["O", 0.6907, 0.9164, 0.6662]]}, "definitions": "The barrier for holes is the channel's valence edge less the insulator's, and that for electrons is the insulator's conduction edge less the channel's. By our own rule, the glass's valence edge passes over one filled level for every 20 anions, which in oxides usually puts it 0.2 to 0.7 eV under the highest, and with nitrogen can put it further. Its conduction edge passes over up to as many empty levels that are spread over fewer than ten atoms.", "run_times": ["r²SCAN and HSE06 on the channel's crystal in our DFT code (8 atoms): 44 s on 16 vCPUs (Intel Xeon).", "melt, quench and vibrations of the glass with PET-MAD, 6 runs (118 atoms): 1,874 to 3,359 s each on 4 vCPUs (AMD EPYC, Intel Xeon).", "r²SCAN relaxation of the glass in our DFT code, 6 runs (118 atoms): 185 to 870 s each on 16 vCPUs (AMD EPYC, Intel Xeon).", "levels of the glass in our DFT code, once with HSE06 and twice with dielectric-dependent PBE0, 6 runs (118 atoms): 615 to 1,138 s each on 16 vCPUs (AMD EPYC, Intel Xeon).", "melt and quench of the insulator on the channel with PET-MAD, 10 runs (247 atoms): 731 to 3,007 s each on 16 vCPUs (AMD EPYC, Intel Xeon).", "r²SCAN relaxation of the stack in our DFT code, 10 runs (247 atoms): 397 to 1,429 s each on 16 vCPUs (AMD EPYC, Intel Xeon)."]}